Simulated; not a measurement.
{"formula": "EuGa2O4", "space_group": "Ama2", "property": "relaxed structure and formation energy", "method": {"name": "r²SCAN", "program": "dft", "known_error": "On oxides and halides in our tests, it missed measured formation enthalpies by 0.07 eV per atom and volumes by 1% on average. Its competing phases and elements may have used any of our builds. Put on one zero, their energies agreed within 0.13 meV per atom in nine of ten, but about one magnetic run in fifty ended in another state."}, "notes": ["A learned potential took the relaxation's first steps, and DFT finished it. No distortion of lower symmetry was looked for, except any that an order of spins or orbitals brings, so the crystal may be unstable against one.", "The hull is built from a list of measured and predicted phases of these elements, in the same method. Most of those were relaxed by a learned potential and then loosely by DFT, which in a few left the potential's cell as it was.", "The states at the Fermi level are averaged over about 0.1 eV.", "A label such as O1 counts that element's sites, in the structure's order.", "r²SCAN can make the volume of a compound of divalent Eu 5% too small.", "r²SCAN can choose the wrong magnetic order in a metal."], "caution": "Some of these results are doubtful; see the notes after them.", "structure": {"cell": {"a": 8.521, "b": 8.952, "c": 5.314}, "sites": [["Eu", "4b", 0.25, 0.0046, 0], ["Ga", "8c", 0.0517, 0.1766, 0.4618], ["O", "4a", 0, 0, 0.3037], ["O", "4b", 0.25, 0.2212, 0.3414], ["O", "8c", 0.0561, 0.1694, 0.8068]], "relaxed_in": "r²SCAN", "before_relaxation": {"source": "a calculated one from the Open Quantum Materials Database", "space_group": "Ama2", "cell": {"a": 8.326, "b": 8.779, "c": 5.258}, "sites": [["Eu", "4b", 0.25, 0.0038, 0], ["Ga", "8c", 0.0514, 0.1786, 0.4526], ["O", "4a", 0, 0, 0.2855], ["O", "4b", 0.25, 0.2305, 0.3177], ["O", "8c", 0.0637, 0.1657, 0.8001]]}}, "values": {"formation_energy_eV_per_atom": -2.396, "energy_above_hull_meV_per_atom": 78, "cohesive_energy_eV_per_atom": 5.14, "band_gap_eV": 0.0, "states_at_fermi_level_per_eV_per_atom": 0.32, "unenhanced_sommerfeld_coefficient_mJ_per_K2_per_mol_of_atoms": 0.76, "density_g_per_cm3": 5.82, "volume_Å3_per_atom": 14.48, "magnetic_order": "ferromagnetic", "kind_of_order_is_decided_in_this_method": false, "net_moment_μB_per_formula_unit": 6.94, "dimensions_of_bonding": 3, "is_polar": true, "nearest_neighbours_Å": {"Ga–O": 1.83, "Eu–O": 2.44}, "neighbours": {"Eu": "8 O (6 at 2.44 to 2.67 and 2 at 3.21 Å) [2 more O at 3.79 Å]", "Ga": "4 O (1 at 1.83, 1 at 1.84 and 2 at 1.85 Å) [GaO₄ tetrahedron, angles 98 to 119°]", "O1": "2 Ga at 1.84 Å (126° apart) and 2 Eu at 2.67 Å", "O2": "2 Ga at 1.85 Å (132° apart) and 2 Eu at 2.66 and 2.67 Å", "O3": "2 Ga at 1.83 and 1.85 Å (114° apart) and 2 Eu at 2.44 and 3.21 Å"}, "shortest_distances_of_other_pairs_Å": {"Ga–Ga": 3.09, "Eu–Ga": 3.35}, "lowest_mixture_of_other_formulas": [{"formula": "Eu2Ga3O7", "space_group": "P-42_1m", "share_of_atoms": 0.857, "formation_energy_eV_per_atom": -2.592, "structure_is_by_analogy": true}, {"formula": "GaO", "space_group": "Pbca", "share_of_atoms": 0.143, "formation_energy_eV_per_atom": -1.769, "structure_is_from": "our own calculations"}], "energy_above_that_mixture_meV_per_atom": 78}, "notes_on_the_results": {"notes": ["Through its 8 O, Eu shares faces with 2 Eu, edges with 4 Ga, and corners with 2 Eu and 8 Ga. Through its 4 O, Ga shares edges with 2 Eu, and corners with 4 Eu and 4 Ga (Ga–O–Ga 114 to 132°).", "The formation energy is relative to distorted bcc Eu (antiferromagnetic in r²SCAN), α-Ga and O₂ molecules.", "Another structure of this formula, one built by analogy with a form of EuAl₂O₄, in space group P2_1, lies 20 meV per atom below the crystal. That structure has a formation energy of −2.416 eV per atom and 14.3 Å³ per atom, and is listed with 28 atoms in its primitive cell. On its own mesh of k-points, that structure's gap is zero in r²SCAN (a full calculation may find another magnetic order, and a gap that differs by about 1 eV).", "Going by its formulas, the lowest mixture of competing phases holds more trivalent Eu than the crystal does. r²SCAN binds that ion too weakly, and so puts the crystal too low against that mixture.", "The magnetic order is undecided, since the lowest states are too close to rank with confidence.", "It has no gap, as the valence and conduction bands overlap, by at least 0.56 eV. r²SCAN puts europium's filled 4f states too high, which often closes a gap, and then makes its magnetic order unreliable. In that functional the crystal's electrons nearly fill whole bands, so the real one may well be a semiconductor."]}, "run_times": {"relaxation_and_ground_state": ["The learned potential PET-OMat, first guess at the structure, which DFT may not use (14 atoms): 11 s on 4 vCPUs (AMD EPYC).", "r²SCAN single point, 4 runs (14 atoms, spin-polarised): from 20 s (48 k-points) to 39 s (108 k-points, light settings) on 4 vCPUs (Intel Xeon), summing to 2.1 min.", "r²SCAN single point, 11 runs (spin-polarised): from 8 s (28 atoms, 54 k-points, light settings) to 93 s (28 atoms, 256 k-points) on 16 vCPUs, summing to 4.8 min.", "r²SCAN relaxation (14 atoms, 180 k-points, spin-polarised, 6 steps): 33 s on 16 vCPUs (Intel Xeon).", "r²SCAN single point with band energies (14 atoms, 512 k-points, bands at 208 k-points, spin-polarised): 93 s on 16 vCPUs (Intel Xeon).", "Together these used 2.0 vCPU-hours."]}}